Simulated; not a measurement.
{"formula": "K2AcUSe4", "space_group": "P2/m", "property": "electric field gradients and quadrupole couplings", "method": {"name": "r²SCAN+rVV10", "program": "dft", "known_error": "In our tests on 74 crystals, none a known magnet or with a U, 83 quadrupole couplings lay typically 10% from the measured ones, but small ones can be far off, and in four salts with nearly degenerate d orbitals Fe's Mössbauer splittings were mostly 1.6 to 3 times too large."}, "notes": ["The gradients are for atoms at rest. Vzz is the tensor's principal value of largest size. A coupling is the size of eQVzz/h, for the isotope's tabulated quadrupole moment Q (Stone, IAEA, INDC(NDS)-0833, 2021). A site's number counts its element's sites in the structure's order.", "Spin–orbit coupling is left out, which can move the gradients at and beside U. In our tests it moved some heavy elements' by next to nothing, and Bi's in Bi₂Se₃ by over half.", "We haven't compared a gradient at Ac with measurement, so the known error doesn't cover it.", "The gradients are those of the magnetic state, whose order, uneven filling of the orbitals or slight distortion can give a site a gradient or an asymmetry that the structure's symmetry forbids. Where it makes a site's atoms differ, the largest is given. An NQR line leaves out the hyperfine field of that order, which would split it.", "The remaining notes are on the crystal's structure and ground state.", "A partly filled 5f shell has several states in r²SCAN, and a calculation can end in one that is up to 0.1 eV per atom above the lowest, with another gap and another ranking of the magnetic orders.", "The ground state's moments on uranium are the spins alone, without the orbital moments that spin–orbit coupling brings. The real moments on uranium, and their order, may be quite different, or they may vanish.", "r²SCAN puts the filled 5f levels of uranium too high and the empty ones too low, so the real gap may be much wider than r²SCAN's.", "With spin–orbit coupling a gap in r²SCAN+rVV10 is usually too narrow, so it needn't be nearer the real one than the gap without.", "r²SCAN+rVV10 can choose the wrong magnetic order, or give one to a crystal that really has none."], "caution": "The crystal's structure or ground state is in some doubt; see the notes after the results.", "structure": {"cell": {"a": 7.68, "b": 4.424, "c": 7.998, "beta": 108.62}, "sites": [["K", "1a", 0, 0, 0], ["K", "1e", 0.5, 0.5, 0], ["Ac", "1f", 0, 0.5, 0.5], ["U", "1g", 0.5, 0, 0.5], ["Se", "2m", 0.2519, 0, 0.7211], ["Se", "2n", 0.2725, 0.5, 0.2851]], "relaxed_in": "r²SCAN+rVV10", "starting_structure": "a calculated one from the Alexandria database"}, "values": {"sites": {"K1": {"Vzz_1e21_V_per_m2": -0.76, "asymmetry": 0.35, "Vzz_axis": "at 47° to its shortest bond (to Se)", "isotope": "39K", "quadrupole_coupling_size_MHz": 1.11, "highest_NQR_line_MHz": 0.564}, "K2": {"Vzz_1e21_V_per_m2": -0.96, "asymmetry": 0.35, "Vzz_axis": "at 46° to its shortest bond (to Se)", "isotope": "39K", "quadrupole_coupling_size_MHz": 1.4, "highest_NQR_line_MHz": 0.712}, "Ac": {"Vzz_1e21_V_per_m2": 10.8, "asymmetry": 0.5}, "U": {"Vzz_1e21_V_per_m2": null}, "Se1": {"Vzz_1e21_V_per_m2": 2.39, "asymmetry": 0.57}, "Se2": {"Vzz_1e21_V_per_m2": -2.38, "asymmetry": 0.33}}}, "ground_state": {"method": "r²SCAN+rVV10", "program": "dft", "energy_above_hull_meV_per_atom": 13, "magnetic_order": "ferromagnetic", "kind_of_order_is_decided_in_this_method": false}, "notes_on_the_results": {"notes": ["In 10²¹ V/m², Vzz comes out as +5.93 (asymmetry 0.05) at U. That isn't given as a value, since the f shell may be partly filled, and this calculation can't be relied on for which of its orbitals are filled.", "The remaining notes are on the crystal's structure and ground state.", "The magnetic order is undecided, since the states that were compared may fill their orbitals differently.", "The gap depends on the magnetic order: on the k-points of the final runs in r²SCAN+rVV10, an order with opposed spins at +5.1 meV per U has a gap about 0.4 eV wider than the given order's."]}, "run_times": {"this_property": ["r²SCAN+rVV10 single point with electric field gradients (8 atoms, 144 k-points, spin-polarised): 1.7 min on 16 vCPUs (Intel Xeon)."]}}